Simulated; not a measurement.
{"formula": "ScRh3", "space_group": "Pm-3m", "property": "relaxed structure and ground state", "method": {"name": "PBEsol", "program": "VASP 6.6.1", "in_general": "The crystal is relaxed with density functional theory in VASP, a plane-wave PAW code, using PBEsol, a GGA functional, with spin. DFT starts from a learned potential's guess (PET-MAD or PET-OMat) where that lies near the starting structure, and from the starting structure too where the guess goes far. A few collinear magnetic orders are tried wherever a moment survives, and the relaxation keeps the starting symmetry unless such an order lowers it. All this is at 0 K, for perfectly ordered crystals, without zero-point energy, spin–orbit coupling, a Hubbard U or long-range dispersion forces. VASP gives the energies, forces and stresses, and our own optimiser moves the atoms and the cell, with the stress corrected for the finite cutoff."}, "values": {"volume_Å3_per_atom": 14.51, "density_g_per_cm3": 10.12, "formation_energy_eV_per_atom": -0.594, "band_gap_eV": 0.0, "magnetic_order": "none"}, "structure": {"cell": {"a": 3.872}, "sites": [["Sc", "1a", 0, 0, 0], ["Rh", "3c", 0, 0.5, 0.5]], "relaxed_in": "PBEsol", "starting_structure": "a measured one from the Crystallography Open Database", "before_relaxation": {"space_group": "Pm-3m", "cell": {"a": 3.9}, "sites": [["Sc", "1a", 0, 0, 0], ["Rh", "3c", 0, 0.5, 0.5]]}}, "measured": ["Measured at an unlisted temperature: a = 3.900 Å (Dwight et al., Acta Crystallographica 14, 75, 1961; COD 2310176). The relaxed volume is 2.1% smaller."], "notes_on_the_results": {"notes": ["Relaxed ScRh₃: space group Pm-3m, 4 atoms in the primitive cell, 14.51 Å³ per atom, 10.12 g/cm³", "Neighbours: Sc has 12 Rh at 2.74 Å [cuboctahedron]. Rh has 4 Sc at 2.74 Å and 8 Rh at 2.74 Å [cuboctahedron]. The shortest Sc–Sc distance is 3.87 Å.", "Formation energy: −0.594 eV per atom, from hcp Sc (space group P6_3/mmc) and fcc Rh (space group Fm-3m).", "Magnetism: no moments. No lower state came from starting with parallel spins.", "Band gap (PBEsol): none, so it is a metal. The density of states at the Fermi level, averaged over about 0.1 eV, is 0.97 per eV per atom."]}, "run_times": {"this_calculation": ["VASP, PBEsol single point, 3 runs (4 atoms, light settings): from 16 s (5×5×5 k-mesh, spin-polarised) to 16 s (500 k-points) on 16 vCPUs, summing to 48 s.", "The learned potential PET-OMat, finite-difference Hessian to precondition DFT's relaxation, 2 runs (4 atoms): 18 to 19 s each on 4 vCPUs (AMD EPYC).", "VASP, PBEsol relaxation, 2 runs (4 atoms, 3 steps): 41 s (500 k-points) and 63 s (2,048 k-points) on 16 vCPUs (AMD EPYC).", "VASP, PBEsol single point with band energies (4 atoms, 686 k-points, bands at 85 k-points): 18 s on 16 vCPUs (Intel Xeon).", "Together these used 48 vCPU-minutes."]}}